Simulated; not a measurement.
{"formula": "Cs2NiBr5", "space_group": "I4mm", "property": "magnetic ordering temperature, exchange couplings and magnons", "method": {"name": "r²SCAN+U+rVV10 (U = 2.4 eV on Ni) fit to collinear orders' energies, with a classical Monte Carlo", "program": "The DFT code and UppASD 6.0.2", "known_error": "On oxides and fluorides with a U it was mostly too low, and came within a quarter of the measured ordering temperature for 7 of 9 in our first test but only 1 of 11 in a second, where it gave 0.1 to 2 times the measured one, and it was far too high for a ferromagnetic iodide."}, "notes": ["The couplings are from the energies of collinear orders, with the relaxed crystal held. 10 runs were made, in cells of up to 32 atoms. The k-meshes have 16 to 36 points.", "The Curie–Weiss temperature is much rougher than an ordering temperature, and can have the wrong sign where couplings compete.", "A coupling's neighbours are the number of such pairs that an atom of its first site has, on average.", "With the same couplings, quantum spins S would have mean-field and Curie–Weiss temperatures (S + 1)/S times as large as these classical ones.", "With a U the couplings and magnons may still be too strong. Classical spins order too low, which can hide that in the temperature.", "The remaining notes are on the crystal's structure and ground state.", "In our tests on five chlorides and bromides, the gap in r²SCAN with a U was up to 1.5 eV too narrow.", "r²SCAN+U+rVV10 can choose the wrong magnetic order, or give one to a crystal that really has none."], "structure": {"cell": {"a": 7.527, "c": 10.152}, "sites": [["Cs", "4b", 0, 0.5, 0], ["Ni", "2a", 0, 0, 0.2149], ["Br", "2a", 0, 0, 0.9721], ["Br", "8c", 0.2239, 0.2239, 0.2514]], "relaxed_in": "r²SCAN+U+rVV10 (U = 2.4 eV on Ni)", "starting_structure": "a calculated one from the Open Quantum Materials Database"}, "values": {"curie_temperature_K": 74, "mean_field_temperature_K": 95, "curie_weiss_temperature_K": 95, "model_keeps_the_order": true, "magnon_bandwidth_meV": 94, "spin_wave_stiffness_meV_Å2": 433, "exchange_stiffness_pJ_per_m": 0.6, "mean_spins_with_what_they_induce_μB": {"Ni": 1.0}, "chief_couplings": [{"pair": "Ni–Ni", "distance_Å": 7.35, "neighbours": 8, "J_meV": 2.93}, {"pair": "Ni–Ni", "distance_Å": 7.53, "neighbours": 4, "J_meV": 0.32}]}, "ground_state": {"method": "r²SCAN+U+rVV10", "program": "dft", "energy_above_hull_meV_per_atom": 100, "magnetic_order": "ferromagnetic"}, "notes_on_the_results": {"notes": ["They are fitted to E = −Σ J e·e over pairs of unit vectors, so a positive J favours parallel spins. There are 2 couplings, out to 7.5 Å, which take in those of longer bonds. The fit misses the energies by 0.20 meV per spin, where those energies span 24 meV per spin.", "All of one atom's couplings add up to: Ni +24.7 meV.", "In the model this order is stable against every small turn, so no spiral, canting or other order lies lower.", "The magnons are from linear spin-wave theory without anisotropy. Their stiffness is the geometric mean of three principal values that run from 370 to 600 meV Å²."]}, "run_times": {"this_property": ["r²SCAN+U+rVV10 single point, 8 runs (spin-polarised): from 18 s (16 atoms, 32 k-points) to 64 s (32 atoms, 16 k-points) on 16 vCPUs (Intel Xeon), summing to 5.3 min.", "r²SCAN+U+rVV10 single point, 2 runs (16 atoms, 36 k-points, spin-polarised): 47 to 58 s each on 4 vCPUs (Intel Xeon).", "UppASD, classical Heisenberg Monte Carlo temperature scan with the model's ground state and spin waves (1 spin and 6 couplings per cell, supercells of some thousands of spins): 17 s on 16 vCPUs (AMD EPYC).", "Together these used 97 vCPU-minutes."]}}